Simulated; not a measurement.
{"what": "The passage of one Y atom through graphene with a single C vacancy.", "series": ["Metals through graphene with a single C vacancy (the metal changes)", "Y through openings in graphene (the opening changes)"], "method": "Plane-wave PAW DFT in our DFT code, with a smooth cutoff about 390 eV, Gaussian smearing of 0.05 eV, a dipole correction and a search for lower electronic states at each minimum and top. Structures, and every value that names no other method, are from r²SCAN+rVV10 on a shifted 2×2 k-mesh, at its own lattice constant. The values of HSE06+rVV10, rev-vdW-DF2, RPBE are single points at those structures, and not their own minima or saddles. HSE06's rVV10 has our DFT code's own fitted damping. RPBE has no dispersion. Each value under energies includes the change that r²SCAN+rVV10 gave on a shifted 4×4 k-mesh. The periodic cell is neutral, with one guest, and the sheet free-standing, with no substrate, metal film or field. Energies are static, with no zero-point or thermal terms, and with collinear spin and no spin–orbit coupling.", "search": "The learned potential PET-MAD-S 1.6 proposed the structures: it dropped the atom on up to ten spots of each face (or of one, where they're alike) and put it at 16 random places in the sheet, all within 2.3 Å of the defect's middle, and relaxed 15 ways through, of which 1 had its minima relaxed in DFT. The minima and tops given here were then relaxed in r²SCAN+rVV10, with every atom free and the cell fixed, the tops by a climbing elastic band. The atom was also dropped into the widest channel in r²SCAN+rVV10 itself. The path is the lowest over all those hops, which may be joined through copies by symmetry. Hops that looked far lower than the highest weren't climbed. No path was tried on which the atom stays behind in place of one of the sheet's, so a lower route may exist.", "lab_check": "The barriers are unchecked, as we found no measured one for a metal's passage through a known opening. Against related measurements, mostly on supported sheets or bulk crystals, r²SCAN+rVV10 missed two of our marks. Taking a top under the free atom's energy plus 0.3 eV as passable, it gave 4 of 5 reported outcomes (3 of them inferred with DFT's help), but not the only one that was blocked, Au at bilayer silica. For K on graphene it gave a binding 46% (0.46 eV) stronger, and a height just over 7% lower, than those on graphite, against marks of 25% and 7%. It met our marks on 6 bond lengths in graphene's holes (1.2% off on average; 4 are EXAFS fits of N-doped carbon powders) and on adatoms' sites and magnetism (5 of 6 right, but not Co's site).", "known_errors": "The search can miss a lower path or minimum. A second one, with other random starts and twice the effort, moved 5 of 58 random cases' barriers by over 0.1 eV: one down by 0.4 eV (53%), and four up by 8 to 14%. Another learned potential led DFT to a barrier over 0.1 eV lower in 2 of 27 (by 4 to 5%), and to such a deeper minimum in 1 of 28 (by 7% of its binding). Cells about twice as large moved 10 barriers by 0.05 eV on average (1.5% of their mean, but 45% of the smallest), and their binding energies by up to 7%, though the cases that depend most on the k-mesh weren't among them. In 4 cases VASP, on the same structures, differed by up to 0.02 eV in the barrier (at most 8%) and up to 0.13 eV in the binding energy (29% of that one).", "definitions": "A minimum counts if the guest has pulled none of the sheet's atoms from its place and lies within 3.1 Å of the defect's axis, or else only where no other was found. A landing is the lowest such one that an atom dropped from that side relaxed into, which can lie within the sheet, or at which the proposed paths stopped at over 0.5 Å from the middle on that side, if the way from there has the same top. A barrier is the path's top over that landing, so it leaves out the energy to get away again afterwards. The binding energy is the free atom's and the empty sheet's, less that of the deepest minimum that counts, which needn't lie on the path. A height is over the sheet's middle plane, as that lies about the atom. The solid metal is hcp Y.", "empty_sheet": {"cell": "C71", "unstrained_lattice_constant_A": 2.455, "faces_are_alike": true, "widest_straight_channel_radius_to_the_nuclei_A": 1.4, "buckling_A": 0.01, "cell_moment_muB": {"r²SCAN+rVV10": 2.0, "HSE06+rVV10": 2.0, "rev-vdW-DF2": 1.86, "RPBE": 1.96}, "work_function_of_the_upper_face_eV": 4.51, "about": "This is the lowest form that was found from starts near the plain cut. One whose atoms have hopped to other sites could be lower.", "largest_move_as_the_opening_relaxed_A": 0.2}, "free_atom_moment_muB": {"r²SCAN+rVV10": 1.0, "HSE06+rVV10": 1.0, "rev-vdW-DF2": 1.0, "RPBE": 1.0}, "energies": {"barrier_from_above_eV": {"r²SCAN+rVV10": 5.36, "HSE06+rVV10": 5.61, "rev-vdW-DF2": 5.32, "RPBE": 5.14}, "binding_energy_eV": {"r²SCAN+rVV10": 6.32, "HSE06+rVV10": 6.51, "rev-vdW-DF2": 6.34, "RPBE": 5.68}, "top_over_the_free_atom_eV": {"r²SCAN+rVV10": -0.96, "HSE06+rVV10": -0.9, "rev-vdW-DF2": -1.02, "RPBE": -0.54}, "deepest_minimum_over_the_solid_metal_eV": {"r²SCAN+rVV10": -1.98}, "top_over_the_solid_metal_eV": {"r²SCAN+rVV10": 3.37}, "deepest_minimum_over_an_adatom_on_the_perfect_sheet_eV": {"r²SCAN+rVV10": -4.57, "HSE06+rVV10": -4.82, "rev-vdW-DF2": -4.65, "RPBE": -4.73}, "top_over_an_adatom_on_the_perfect_sheet_eV": {"r²SCAN+rVV10": 0.79, "HSE06+rVV10": 0.79, "rev-vdW-DF2": 0.68, "RPBE": 0.41}}, "agreement": {"barrier_from_above": "The 4 functionals span 0.47 eV (9% of r²SCAN+rVV10's value), and agree on the sign.", "binding_energy": "The 4 functionals span 0.83 eV (13% of r²SCAN+rVV10's value), and agree on the sign.", "top_over_the_free_atom": "The 4 functionals span 0.48 eV (50% of r²SCAN+rVV10's value), and agree on the sign."}, "rates": {"about": "log₁₀ of the passages a second of an atom at the upper landing, by Arrhenius's law with an assumed, and not calculated, attempt frequency of 10¹³ per second. It leaves out getting away on the far side, and the atom's leaving by easier ways.", "at_100_C": {"r²SCAN+rVV10": -59.4, "HSE06+rVV10": -62.8, "rev-vdW-DF2": -58.9, "RPBE": -56.4, "spread_in_decades": 6.3}, "at_400_C": {"r²SCAN+rVV10": -27.1, "HSE06+rVV10": -29.0, "rev-vdW-DF2": -26.8, "RPBE": -25.5, "spread_in_decades": 3.5}}, "landing_from_above": {"height_A": 1.79, "nearest_neighbours_A": {"C": [2.19, 2.19, 2.19]}, "guest_hirshfeld_moment_muB": 0.0, "guest_bader_charge_e": 1.64, "largest_move_of_a_sheet_atom_A": 0.72, "cell_moment_muB": {"r²SCAN+rVV10": 0.0, "HSE06+rVV10": 1.0, "rev-vdW-DF2": 0.0, "RPBE": 0.0}, "about_the_moments": "On the finer k-mesh r²SCAN+rVV10 gives the cell 0.34 μB, so these moments, and the splitting of any levels, come partly from the coarser one.", "work_function_of_the_upper_face_eV": 3.51}, "top_of_the_path": {"height_A": -0.13, "nearest_neighbours_A": {"C": [2.24, 2.25, 2.33, 2.4, 2.59, 2.63, 2.67]}, "guest_hirshfeld_moment_muB": 0.06, "guest_bader_charge_e": 1.99, "sheet_bonds_opened": ["C–C from 1.46 to 4.25 Å", "C–C from 1.41 to 2.22 Å"], "sheet_bonds_made": ["C–C from 2.38 to 1.48 Å"], "largest_move_of_a_sheet_atom_A": 2.93, "cell_moment_muB": {"r²SCAN+rVV10": 1.0, "HSE06+rVV10": 1.0, "rev-vdW-DF2": 0.71, "RPBE": 0.9}, "about_the_moments": "On the finer k-mesh r²SCAN+rVV10 gives the cell 0.75 μB, so these moments, and the splitting of any levels, come partly from the coarser one.", "work_function_of_the_upper_face_eV": 4.62, "energy_of_bending_the_sheet_alone_eV": 8.21}, "path": {"about": "From above to below, in r²SCAN+rVV10, without the finer mesh. Energies count from the landing from above, and the images' include the smearing's entropy.", "steps": [{"minimum_eV": 0.0, "height_A": 1.79, "nearest_neighbours_A": {"C": [2.19, 2.19, 2.19]}}, {"hop": "climbed", "top_eV": 5.36, "images_height_A": [1.79, 1.68, 1.51, 1.57, 1.32, 1.03, -0.13, -1.21, -1.33], "images_eV": [0.0, 0.15, 0.8, 4.25, 4.55, 4.46, 5.4, 4.04, 3.79], "images_cell_moment_muB": [0, 0, 0, 0, 0, 0, 0, 0, 0], "its_dips_relaxed": [{"minimum_eV": 4.39, "height_A": 1.06, "nearest_neighbours_A": {"C": [2.25, 2.32, 2.33, 2.56, 2.65, 2.68, 2.71]}}]}, {"minimum_eV": 3.79, "height_A": -1.33, "nearest_neighbours_A": {"C": [2.24, 2.33, 2.37, 2.38, 2.62, 2.82]}}, {"hop": "climbed", "top_eV": 4.06, "images_height_A": [-1.33, -1.4, -1.61, -1.7, -1.79], "images_eV": [3.79, 4.07, 1.37, 0.06, 0.0], "images_cell_moment_muB": [0.0, 1.0, 1.0, 1.0, 0.0]}, {"minimum_eV": 0.0, "height_A": -1.79, "nearest_neighbours_A": {"C": [2.19, 2.19, 2.19]}}], "crosses_this_far_from_the_axis_A": 0.9}, "structures": {"about": "Cartesian positions in Å, from r²SCAN+rVV10, of the guest and of 24 of the sheet's atoms about its way.", "cell": [[14.728, 0.0, 0.0], [-7.364, 12.755, 0.0], [0.0, 0.0, 14.0]], "empty": ["C 1.19 -0.51 0.00", "C -1.14 1.99 0.00", "C 0.15 1.29 0.00", "C -2.42 4.20 0.00", "C -1.18 3.46 0.00", "C 1.15 -1.98 0.00", "C 2.40 -2.75 0.00", "C 2.46 0.05 0.00", "C 3.68 -0.68 0.00", "C 1.28 2.10 0.00", "C 2.53 1.46 0.00", "C 0.02 4.21 0.00", "C 1.25 3.53 0.00", "C 3.66 -2.09 0.00", "C 3.73 2.15 0.00", "C 2.47 4.25 0.00", "C -3.73 -0.74 0.00", "C -2.50 -2.86 0.00", "C -2.50 -0.04 0.00", "C -1.37 -0.79 0.00", "C -3.65 2.10 0.00", "C -2.43 1.38 0.00", "C -1.28 -2.15 0.00", "C -0.02 -2.79 0.00"], "landing_from_above": ["Y 0.00 0.02 2.18", "C 1.35 -0.77 0.65", "C -1.23 2.16 0.33", "C 0.00 1.54 0.60", "C -2.46 4.26 -0.05", "C -1.24 3.56 0.06", "C 1.27 -2.15 0.36", "C 2.47 -2.85 0.07", "C 2.50 -0.02 0.35", "C 3.70 -0.71 0.06", "C 1.23 2.16 0.33", "C 2.47 1.42 0.31", "C 0.00 4.26 -0.01", "C 1.23 3.56 0.06", "C 3.69 -2.13 -0.01", "C 3.68 2.12 0.09", "C 2.46 4.26 -0.04", "C -3.70 -0.71 0.06", "C -2.47 -2.85 0.07", "C -2.50 -0.02 0.35", "C -1.35 -0.77 0.65", "C -3.68 2.12 0.08", "C -2.47 1.42 0.30", "C -1.27 -2.14 0.36", "C 0.00 -2.85 0.32"], "top_of_the_path": ["Y 0.19 0.93 -0.60", "C 1.37 -0.92 -1.06", "C -1.30 2.15 0.54", "C 1.88 1.96 -2.27", "C -2.52 4.26 0.37", "C -1.30 3.54 0.31", "C 1.25 -2.18 -0.47", "C 2.46 -2.88 -0.17", "C 2.59 -0.18 -0.95", "C 3.73 -0.78 -0.36", "C 1.22 2.84 -1.61", "C 2.71 1.23 -1.29", "C -0.09 4.27 0.03", "C 1.12 3.69 -0.54", "C 3.69 -2.18 -0.12", "C 3.69 2.06 -0.64", "C 2.43 4.29 -0.32", "C -3.72 -0.72 0.34", "C -2.47 -2.84 0.16", "C -2.48 -0.03 0.40", "C -1.26 -0.70 0.24", "C -3.75 2.13 0.40", "C -2.51 1.44 0.50", "C -1.25 -2.10 0.05", "C -0.02 -2.83 -0.17"]}, "run_times": ["relaxation with r²SCAN+rVV10 in our DFT code (2 atoms): 4 s on 8 vCPUs (AMD EPYC).", "starting structures, relaxed by the learned potential PET-MAD-S 1.6 (71 atoms): 60 s on 4 vCPUs (AMD EPYC).", "r²SCAN+rVV10 relaxations in our DFT code, with searches for lower electronic states, 19 runs (71 to 72 atoms): 144 to 320 s each on 16 vCPUs (AMD EPYC).", "a search for resting places and paths, by the learned potential PET-MAD-S 1.6 (72 atoms): 895 s on 8 vCPUs (AMD EPYC).", "r²SCAN+rVV10 climbing elastic band in our DFT code, with a search for lower electronic states at its top, 3 runs (72 atoms): 368 to 1,308 s each on 16 vCPUs (AMD EPYC).", "single points in our DFT code, with searches for lower electronic states, by r²SCAN+rVV10, rev-vdW-DF2, RPBE, 4 runs (1 to 72 atoms): 76 to 789 s each on 16 vCPUs (AMD EPYC).", "HSE06+rVV10 single point in our DFT code, started from r²SCAN+rVV10's, with searches for lower electronic states, 4 runs (1 to 72 atoms): 18 to 57 s each on one H200.", "single points in our DFT code, with searches for lower electronic states, by r²SCAN+rVV10 (71 atoms): 182 s on 16 vCPUs (AMD EPYC).", "r²SCAN+rVV10 relaxation of the solid metal in our DFT code (2 atoms): 37 s on 8 vCPUs (AMD EPYC)."]}